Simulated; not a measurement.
{"formula": "TbScO3", "space_group": "Pnma", "property": "relaxed structure and ground state", "method": {"name": "vdW-DF3-opt2", "program": "VASP 6.6.1", "in_general": "The crystal is relaxed with density functional theory in VASP, a plane-wave PAW code, using vdW-DF3-opt2, a nonlocal van der Waals functional, with spin. DFT starts from a learned potential's guess (PET-MAD or PET-OMat) where that lies near the starting structure, and from the starting structure too where the guess goes far. A few collinear magnetic orders are tried wherever a moment survives, and the relaxation keeps the starting symmetry unless such an order lowers it. All this is at 0 K, for perfectly ordered crystals, without zero-point energy, spin–orbit coupling or a Hubbard U. VASP gives the energies, forces and stresses, and our own optimiser moves the atoms and the cell, with the stress corrected for the finite cutoff.", "caveats": ["Holding 4f in the core can leave false steps in formation energy against La and Lu, which keep it in the valence. We haven't measured them in vdW-DF3-opt2. A frozen 4f shell overstates the lanthanides' contraction. In our r²SCAN tests against measured cells, insulators' volumes were typically 2% too large with Pr or Nd and 1 to 2% too small with Dy to Tm, against 0.5% too large with Y, La or Lu.", "Tb's filled 4f level can really lie above the anions' bands, and narrow the gap greatly. Tb₂O₃'s measured optical gap is 3.8 eV (quoted by Gillen et al., arXiv:1208.0503), while in our test HSE06 gave 5.1 with that shell frozen.", "Our PAW files hold the 4f electrons of Tb in the core, as those of a trivalent ion, so its 4f moments and levels are left out unless a method treats that shell by name."]}, "notes": ["Tb is calculated as trivalent, with its 4f electrons held in the core, so their moment and levels are left out."], "structure": {"cell": {"a": 5.73, "b": 7.892, "c": 5.428}, "sites": [["Tb", "4c", 0.064, 0.25, 0.4806], ["Sc", "4a", 0, 0, 0], ["O", "4c", 0.4471, 0.25, 0.6265], ["O", "8d", 0.194, 0.5658, 0.691]], "relaxed_in": "vdW-DF3-opt2", "starting_structure": "a measured one from the Crystallography Open Database", "before_relaxation": {"space_group": "Pnma", "cell": {"a": 5.729, "b": 7.917, "c": 5.465}, "sites": [["Tb", "4c", 0.0595, 0.25, 0.4836], ["Sc", "4a", 0, 0, 0], ["O", "4c", 0.4449, 0.25, 0.6202], ["O", "8d", 0.2007, 0.5564, 0.6918]]}}, "values": {"volume_Å3_per_atom": 12.27, "density_g_per_cm3": 6.82, "formation_energy_eV_per_atom": -3.793, "band_gap_eV": 4.48, "least_direct_gap_eV": 4.48, "magnetic_order_without_4f_moments": "none"}, "measured": ["Measured at an unlisted temperature: a = 5.729 Å, b = 7.917 Å and c = 5.465 Å (Liferovich and Mitchell, Journal of Solid State Chemistry 177, 2188, 2004; COD 1534045). The relaxed volume is 1.0% smaller. In the measured cell, the relaxed fractional coordinates put every atom within 0.09 Å of its measured place."], "notes_on_the_results": {"notes": ["Relaxed TbScO₃: space group Pnma, 20 atoms in the primitive cell, 12.27 Å³ per atom, 6.82 g/cm³", "Neighbours: Tb has 8 O at 2.24 to 2.84 Å [1 more O at 3.36 Å]. Sc has 6 O (2 at 2.08, 2 at 2.10 and 2 at 2.11 Å) [ScO₆ octahedron]. O1 has 2 Sc at 2.11 Å and 2 Tb at 2.24 and 2.33 Å. O2 has 2 Sc at 2.08 and 2.10 Å and 3 Tb (1 at 2.27, 1 at 2.55 and 1 at 2.84 Å). The shortest Tb–Sc distance is 3.18 Å, Tb–Tb 3.80 Å and Sc–Sc 3.95 Å.", "Formation energy: −3.793 eV per atom, from hcp Tb (space group P6_3/mmc), hcp Sc (space group P6_3/mmc) and O₂ molecules.", "Holding 4f in the core can leave false steps in formation energy against La and Lu, which keep it in the valence. We haven't measured them in vdW-DF3-opt2. A frozen 4f shell overstates the lanthanides' contraction. In our r²SCAN tests against measured cells, insulators' volumes were typically 2% too large with Pr or Nd and 1 to 2% too small with Dy to Tm, against 0.5% too large with Y, La or Lu. Tb's filled 4f level can really lie above the anions' bands, and narrow the gap greatly. Tb₂O₃'s measured optical gap is 3.8 eV (quoted by Gillen et al., arXiv:1208.0503), while in our test HSE06 gave 5.1 with that shell frozen.", "Magnetism: no moments survive from a start with parallel spins. Tb's 4f moment is left out, since its 4f electrons are held in the core.", "Band gap (vdW-DF3-opt2): 4.48 eV, direct, at Γ."]}, "run_times": {"this_calculation": ["VASP, vdW-DF3-opt2 single point, 2 runs (20 atoms): 2.0 min (90 k-points) and 9.6 min (24 k-points, spin-polarised, light settings) on 32 vCPUs (AMD EPYC).", "The learned potential PET-OMat, finite-difference Hessian to precondition DFT's relaxation (20 atoms): 13 s on 4 vCPUs (AMD EPYC).", "VASP, vdW-DF3-opt2 relaxation (20 atoms, 24 k-points, 3 steps): 2.1 min on 32 vCPUs (Intel Xeon).", "VASP, vdW-DF3-opt2 single point with band energies (20 atoms, 36 k-points, bands at 74 k-points): 4.0 min on 32 vCPUs (Intel Xeon).", "Together these used 9.5 vCPU-hours."]}}